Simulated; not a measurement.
{"formula": "Tl3Nd2PmSe6", "space_group": "C2/m", "property": "Bader charges", "method": {"name": "r²SCAN+rVV10, with Bader's analysis of the density", "program": "our DFT code", "known_error": "In our tests on ten compounds of lanthanides with 4f in the core, our DFT code's charge on the lanthanide was 0.03 to 0.08 e higher than VASP's, and no other element's differed by more."}, "notes": ["A Bader charge is not an oxidation state: in a salt it's usually smaller, and in an alloy it also counts how the atoms share the space.", "Our own script averages the atoms' charges, and gives any maximum of the density on a bond between two like atoms of a non-metal or metalloid to those atoms.", "The values leave out spin–orbit coupling.", "The remaining notes are on the crystal's structure and ground state.", "Nd and Pm are calculated as trivalent, with their 4f electrons held in the core, so those moments and levels are left out. Their PAW files are pslibrary's, regenerated with an added f projector that was set by agreement with VASP.", "The gap in r²SCAN+rVV10 is typically 20 to 30% too narrow, by our tests.", "The ground state's values with spin–orbit coupling are our DFT code's without it, plus the changes that VASP finds in r²SCAN, since our DFT code can't add it with our PAW files that hold 4f electrons in the core."], "structure": {"cell": {"a": 7.39, "b": 12.8, "c": 8.055, "beta": 107.81}, "sites": [["Tl", "2a", 0, 0, 0], ["Tl", "4g", 0, 0.333, 0], ["Nd", "4h", 0, 0.1666, 0.5], ["Pm", "2d", 0, 0.5, 0.5], ["Se", "4i", 0.2396, 0, 0.7134], ["Se", "8j", 0.2368, 0.3342, 0.7129]], "relaxed_in": "r²SCAN+rVV10", "starting_structure": "a calculated one from the Alexandria database"}, "values": {"mean_charges_e": {"Tl": 0.57, "Nd": 1.86, "Pm": 1.86, "Se": -1.21}, "mean_basin_volumes_Å3": {"Tl": 31.1, "Nd": 20.1, "Pm": 19.4, "Se": 35.0}}, "ground_state": {"method": "r²SCAN+rVV10", "program": "our DFT code", "energy_above_hull_meV_per_atom": 0, "magnetic_order_without_4f_moments": "none"}, "run_times": {"this_property": ["Our DFT code, r²SCAN+rVV10 single point with Bader charges (12 atoms, 5×5×5 k-mesh): 16 s on 16 vCPUs (Intel Xeon)."]}}